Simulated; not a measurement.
{"formula": "Zr2Rh12P7", "space_group": "P-3", "property": "orbital make-up of the electronic states", "method": {"name": "r²SCAN, with Löwdin's projections of the states", "program": "our DFT code", "known_error": "In our tests on 61 crystals, our DFT code and VASP agreed within 0.05 eV on a centre and 1 point on a share nine times in ten, but another choice of orbitals often changes a share by 10 to 60% of itself, and typically moves a centre by 0.1 eV, or by 0.3 for an early metal's d and 0.7 for a metal's p."}, "notes": ["Our DFT code projects the states on free atoms' orbitals, made orthogonal by Löwdin's method, and our own script averages over energy, so counts and shares are approximate.", "A shell's centre is the mean energy of the middle 80% of its filled states, over all its element's atoms, and its marks are the means around their 10% and 90% points. Its count includes its share of the bonds, so a formally empty shell has one too.", "Energies are from the Fermi level, and states are counted down to −12 eV, or −17 for Zr 4d and P 3p. A shell may have gaps between its marks, so its centre is a mean and needn't be a level. Weight in a distant band can pull a mark far out, and the centre too.", "Densities of states are of both spins, and are converged to about 5%, except beside narrow peaks and in dips. Those at the Fermi level are averaged over about 0.1 eV, so beside a steep edge they take in its tail.", "The rest of the states lies in shells that aren't named, such as most elements' outer s, or in no orbital, as between the atoms. Most metals' empty p shells aren't projected on, so their neighbours' counts and shares take in part of that weight."], "structure": {"cell": {"a": 9.51, "c": 3.788}, "sites": [["Zr", "2d", "1/3", "2/3", 0.2525], ["Rh", "6g", 0.0756, 0.4581, 0.7492], ["Rh", "6g", 0.1107, 0.2636, 0.2494], ["P", "1a", 0, 0, 0], ["P", "6g", 0.1221, 0.7156, 0.7454]], "relaxed_in": "r²SCAN", "starting_structure": "a calculated one from the Materials Project"}, "values": {"filled_shells": {"Zr 4d": {"electrons_per_atom": 2.9, "centre_eV": -3.1, "lower_mark_eV": -7.6, "upper_mark_eV": -0.6}, "Rh 4d": {"electrons_per_atom": 8.2, "centre_eV": -3.39, "lower_mark_eV": -6.3, "upper_mark_eV": -1.3}, "P 3p": {"electrons_per_atom": 3.4, "centre_eV": -5.68, "lower_mark_eV": -7.4, "upper_mark_eV": -1.9}}, "states_at_the_fermi_level_per_eV_per_atom": 0.65, "mean_states_per_eV_per_atom_in_ranges_from_the_fermi_level": {"−1.5 to 0 eV": 0.47, "−0.3 to 0 eV": 0.58, "0 to 0.3 eV": 0.53, "0 to 1.5 eV": 0.48}, "shares_at_the_fermi_level_percent": {"Rh 4d": 69, "P 3p": 14, "Zr 4d": 12, "the rest": 6}, "states_at_the_fermi_level_per_eV_per_atom_of_its_element": {"Zr 4d": 0.78, "Rh 4d": 0.78, "P 3p": 0.26}}, "ground_state": {"method": "r²SCAN", "program": "our DFT code", "energy_above_hull_meV_per_atom": 71, "magnetic_order": "none"}, "notes_on_the_results": {"notes": ["Within 1.5 eV of the Fermi level the density of states, per eV and atom and averaged over about 0.1 eV, is highest (0.74) at the lower end of that range. Within 1.5 eV of the Fermi level it is lowest (0.26) at −0.75 eV."]}, "run_times": {"this_property": ["Our DFT code, r²SCAN single point with density of states (21 atoms, 225 k-points, 1,088-point k-mesh for the density of states): 99 s on 16 vCPUs (AMD EPYC)."]}}